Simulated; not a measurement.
{"formula": "C8H4B2S6", "space_group": "P2_1/c", "property": "orbital make-up of the electronic states", "method": {"name": "r²SCAN+rVV10, with Löwdin's projections of the states", "program": "our DFT code", "known_error": "In our tests on 61 crystals, our DFT code and VASP agreed within 0.05 eV on a centre and 1 point on a share nine times in ten, but another choice of orbitals often changes a share by 10 to 60% of itself, and typically moves a centre by 0.1 eV, or by 0.3 for an early metal's d and 0.7 for a metal's p."}, "notes": ["Our DFT code projects the states on free atoms' orbitals, made orthogonal by Löwdin's method, and our own script averages over energy, so counts and shares are approximate.", "A shell's centre is the mean energy of the middle 80% of its filled states, over all its element's atoms, and its marks are the means around their 10% and 90% points. Its count includes its share of the bonds, so a formally empty shell has one too.", "Energies are from the valence-band top, and states are counted down to −12 eV, or −17 for C 2p, B 2p and S 3p. A shell may have gaps between its marks, so its centre is a mean and needn't be a level. Weight in a distant band can pull a mark far out, and the centre too.", "The shares of the highest filled and the lowest empty state are means over any states that are degenerate with them. Those within 0.3 eV can differ, since a flatter band nearby can outweigh that state.", "The rest of the states lies in shells that aren't named, such as most elements' outer s, or in no orbital, as between the atoms.", "The remaining notes are on the crystal's structure and ground state.", "In a crystal of molecules, the gap in r²SCAN+rVV10 was typically 35 to 45% narrower than by G₀W₀ in our tests."], "structure": {"cell": {"a": 13.534, "b": 7.454, "c": 5.833, "beta": 89.55}, "sites": [["C", "4e", 0.148, 0.0644, 0.469], ["C", "4e", 0.1948, 0.5831, 0.5994], ["C", "4e", 0.2478, 0.0386, 0.4462], ["C", "4e", 0.2748, 0.5454, 0.7342], ["H", "4e", 0.1077, 0.1255, 0.609], ["H", "4e", 0.1928, 0.6459, 0.4325], ["B", "4e", 0.441, 0.001, 0.4596], ["S", "4e", 0.0878, 0.516, 0.733], ["S", "4e", 0.3425, 0.089, 0.6357], ["S", "4e", 0.4004, 0.5837, 0.6874]], "relaxed_in": "r²SCAN+rVV10", "starting_structure": "a measured one from the Crystallography Open Database"}, "values": {"filled_shells": {"C 2p": {"electrons_per_atom": 3.1, "centre_eV": null, "lower_mark_eV": null, "upper_mark_eV": -1.0}, "H 1s": {"electrons_per_atom": 0.6, "centre_eV": -7.02, "lower_mark_eV": -9.7, "upper_mark_eV": -4.6}, "B 2p": {"electrons_per_atom": 2.3, "centre_eV": null, "lower_mark_eV": null, "upper_mark_eV": -1.3}, "S 3p": {"electrons_per_atom": 4.0, "centre_eV": -3.61, "lower_mark_eV": -8.0, "upper_mark_eV": -0.8}}, "shares_within_0.3_eV_of_the_valence_band_top_percent": {"C 2p": 50, "S 3p": 47, "B 2p": 2, "the rest": 2}, "shares_within_0.3_eV_of_the_conduction_band_bottom_percent": {"B 2p": 46, "S 3p": 33, "C 2p": 14, "the rest": 6}, "shares_of_the_highest_filled_state_percent": {"C 2p": 53, "S 3p": 46, "the rest": 1}, "shares_of_the_lowest_empty_state_percent": {"B 2p": 48, "S 3p": 34, "C 2p": 13, "the rest": 5}}, "ground_state": {"method": "r²SCAN+rVV10", "program": "our DFT code", "energy_above_hull_meV_per_atom": 234, "magnetic_order": "none"}, "notes_on_the_results": {"notes": ["Part of C 2p lies far down, among the s bands, which pull its lower mark down to −12.7 eV, and can pull its centre too, which comes out at −5.78 eV, so neither is given as a value.", "Part of B 2p lies far down, among the s bands, which pull its lower mark down to −12.9 eV, and can pull its centre too, which comes out at −4.62 eV, so neither is given as a value."]}, "run_times": {"this_property": ["Our DFT code, r²SCAN+rVV10 single point with density of states (40 atoms, 60 k-points, 320-point k-mesh for the density of states): 43 s on 16 vCPUs (AMD EPYC)."]}}